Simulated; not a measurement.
{"formula": "NaBaZrF7", "space_group": "Pnma", "property": "relaxed structure and formation energy", "method": {"name": "r²SCAN", "program": "dft", "known_error": "On oxides and halides in our tests, it missed measured formation enthalpies by 0.07 eV per atom and volumes by 1% on average. Its competing phases and elements may have used any of our builds. Put on one zero, their energies agreed within 0.13 meV per atom in nine of ten, but about one magnetic run in fifty ended in another state."}, "notes": ["A learned potential took the relaxation's first steps, and DFT finished it. No distortion of lower symmetry was looked for, except any that an order of spins or orbitals brings, so the crystal may be unstable against one.", "The hull is built from a list of measured and predicted phases of these elements, in the same method. Most of those were relaxed by a learned potential and then loosely by DFT, which in a few left the potential's cell as it was.", "In our tests the cohesive energies of 22 transition metals missed by 0.4 eV per atom on average, and a compound carries its elements' errors in proportion.", "A label such as F1 counts that element's sites, in the structure's order.", "The formation energy is relative to bcc Na, bcc Ba, ω-Zr (lower in r²SCAN than its usual form) and F₂ molecules.", "Our list of phases has no other structure of this formula, so none was compared.", "The gap of a halide in r²SCAN is typically 25 to 35% too narrow, by our tests."], "structure": {"cell": {"a": 9.064, "b": 5.539, "c": 11.132}, "sites": [["Na", "4c", 0.136, 0.25, 0.0543], ["Ba", "4c", 0.0278, 0.25, 0.6728], ["Zr", "4c", 0.2517, 0.25, 0.3596], ["F", "4c", 0.0203, 0.25, 0.3293], ["F", "8d", 0.0745, 0.5176, 0.8879], ["F", "8d", 0.1703, 0.0088, 0.4839], ["F", "8d", 0.2222, 0.0033, 0.2235]], "relaxed_in": "r²SCAN", "before_relaxation": {"source": "a measured one from the Crystallography Open Database", "space_group": "Pnma", "cell": {"a": 9.118, "b": 5.556, "c": 11.236}, "sites": [["Na", "4c", 0.1295, 0.25, 0.0552], ["Ba", "4c", 0.0304, 0.25, 0.6734], ["Zr", "4c", 0.2528, 0.25, 0.3607], ["F", "4c", 0.027, 0.25, 0.3332], ["F", "8d", 0.0714, 0.516, 0.8876], ["F", "8d", 0.1727, 0.016, 0.4823], ["F", "8d", 0.2167, 0.008, 0.2244]]}}, "values": {"formation_energy_eV_per_atom": -3.965, "energy_above_hull_meV_per_atom": 0, "cohesive_energy_eV_per_atom": 5.46, "band_gap_eV": 7.0, "gap_is_direct": false, "least_direct_gap_eV": 7.04, "density_g_per_cm3": 4.57, "volume_Å3_per_atom": 13.97, "magnetic_order": "none", "dimensions_of_bonding": 3, "is_polar": false, "nearest_neighbours_Å": {"Zr–F": 2.06, "Na–F": 2.39, "Ba–F": 2.72}, "neighbours": {"Na": "8 F at 2.39 to 2.45 Å [NaF₈ cube]", "Ba": "12 F at 2.72 to 2.90 Å", "Zr": "7 F (6 at 2.06 and 1 at 2.12 Å)", "F1": "1 Zr at 2.12 Å and 2 Ba at 2.80 Å", "F2": "1 Zr at 2.06 Å, 2 Na at 2.39 and 2.44 Å and 1 Ba at 2.85 Å", "F3 and F4": "1 Zr at 2.06 Å, 1 Na at 2.40 to 2.45 Å and 2 Ba at 2.72 to 2.90 Å"}, "shortest_distances_of_other_pairs_Å": {"Na–Zr": 3.56, "Ba–Zr": 3.77, "Na–Na": 3.9}, "lowest_mixture_of_other_formulas": [{"formula": "Ba2ZrF8", "space_group": "Pnma", "share_of_atoms": 0.5, "formation_energy_eV_per_atom": -4.216, "structure_is_from": "the Materials Project"}, {"formula": "Na5Zr2F13", "space_group": "C2/m", "share_of_atoms": 0.364, "formation_energy_eV_per_atom": -3.587, "structure_is_from": "the Materials Project"}, {"formula": "NaBaZr2F11", "space_group": "I4_1/a", "share_of_atoms": 0.136, "formation_energy_eV_per_atom": -4.006, "structure_is_from": "the Materials Project"}], "energy_above_that_mixture_meV_per_atom": -6}, "measured": ["Measured at 293 K: a = 9.118 Å, b = 5.556 Å and c = 11.236 Å (Gao et al., European Journal of Solid State and Inorganic Chemistry 29, 1285, 1992; COD 4030489). The relaxed volume is 1.8% smaller. In the measured cell, the relaxed fractional coordinates put every atom within 0.08 Å of its measured place.", "Measured: volume 14.23 Å³/atom (293 K, diffraction)."], "notes_on_the_results": {"notes": ["Through its 8 F, Na shares edges with 2 Na, 6 Ba and 4 Zr. Through its 12 F, Ba shares faces with 2 Zr, edges with 6 Na, 4 Ba and 3 Zr, and corners with 2 Ba. Through its 7 F, Zr shares faces with 2 Ba, and edges with 4 Na and 3 Ba.", "The relaxed crystal is itself among the listed phases, one from the Materials Project, and the Materials Project or the COD lists a sample in its space group.", "No moments survive from a start with parallel spins.", "The band gap is indirect, from a point near k = (0, 0.42, 0) to a point near k = (0.33, 0, 0). The least direct gap lies at a point near k = (0.12, 0, 0). Here k is in the reciprocal axes of the conventional cell."]}, "run_times": {"relaxation_and_ground_state": ["The learned potential PET-MAD, first guess at the structure, which DFT may not use (40 atoms): 13 s on 4 vCPUs (AMD EPYC).", "r²SCAN single point (40 atoms, 16 k-points, spin-polarised): 43 s on 4 vCPUs (AMD EPYC).", "r²SCAN single point (40 atoms, 72 k-points): 20 s on 16 vCPUs (AMD EPYC).", "r²SCAN relaxation (40 atoms, 16 k-points, 5 steps): 17 s on 16 vCPUs (AMD EPYC).", "r²SCAN single point with band energies, 3 runs (40 atoms, 16 k-points): from 14 s (bands at 16 k-points) to 25 s (bands at 42 k-points) on 16 vCPUs (AMD EPYC), summing to 53 s.", "Together these used 28 vCPU-minutes."]}}